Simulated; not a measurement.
{"formula": "C7H7LiO4", "space_group": "P2_1/c", "property": "point defect", "of": {"defect": "Cl on O's site", "site": ["O", "4e", 0.0737, 0.1379, 0.7946]}, "method": {"name": "r²SCAN+rVV10 supercell at one k-point, searched from several starting structures in PBEsol, relaxed in VASP, given its energies by single points in our DFT code, corrected for its size, and set against HSE06's band edges", "program": "VASP 6.6.1 for the supercells' structures, with our DFT code for their energies, our DFT code for the band edges and the permittivity, and pydefect 0.10.1 for the correction", "known_error": "Twenty donors' levels were 0.15 eV from measured ones on average, but the seven deeper than 0.1 eV were 0.4 off and the worst 1.4; formation energies were 0.5 eV off for Schottky and Frenkel pairs, nearly all in halides, and a like calculation of neutral oxygen vacancies was 0.8 eV off. All those tests but the oxygen vacancies' had VASP's energies for the supercells, and not our DFT code's. The cells weren't relaxed again in our DFT code, which would usually change the energies only slightly."}, "notes": ["Charges from +1 to −1 were calculated, in a supercell of 152 atoms whose images lie 9.3 Å apart. There, at one mean-value k-point, away from Γ, VASP relaxed 13 defect structures with PBEsol, and then, with r²SCAN+rVV10, the best at each charge that the defect held. A relaxation stops, often at its first step in the second functional, once it is predicted to gain under 4 meV more in the first or 8 meV in the second, and that gain is counted. One that runs out of steps may have up to 50 meV left. The size correction (after Kumagai and Oba) uses a static permittivity of 3.3 to 4.3 by axis. Of three sites it is on the one that is lowest at a charge of +1, by 0.60 and 0.94 eV in PBEsol. Its other charges were started only there, and on another site its levels may differ. Of the four sites that O has, only three were calculated.", "The remaining notes are on the crystal's structure and ground state.", "The gap in r²SCAN+rVV10 is typically 20 to 30% too narrow, by our tests."], "caution": "Some of these results are doubtful; see the notes after them.", "structure": {"cell": {"a": 12.871, "b": 4.673, "c": 12.708, "beta": 109.86}, "sites": [["Li", "4e", 0.0037, 0.0501, 0.3523], ["H", "4e", 0.0959, -0.0215, 0.8491], ["H", "4e", 0.142, 0.2192, 0.7897], ["H", "4e", 0.1816, 0.6048, 0.7142], ["H", "4e", 0.2864, 0.5833, 0.4201], ["H", "4e", 0.3888, 0.0628, 0.7808], ["H", "4e", 0.4401, 0.2303, 0.4696], ["H", "4e", 0.488, -0.034, 0.6497], ["C", "4e", 0.1549, 0.7183, 0.5386], ["C", "4e", 0.2509, 0.5212, 0.5711], ["C", "4e", 0.2837, 0.118, 0.1757], ["C", "4e", 0.309, 0.0347, 0.9982], ["C", "4e", 0.3673, 0.177, 0.7019], ["C", "4e", 0.3949, 0.2298, 0.0261], ["C", "4e", 0.4224, 0.1235, 0.6274], ["O", "4e", 0.0737, 0.1379, 0.7946], ["O", "4e", 0.1136, 0.7035, 0.938], ["O", "4e", 0.1165, 0.7061, 0.1145], ["O", "4e", 0.2353, 0.0538, 0.2519]], "relaxed_in": "r²SCAN+rVV10", "starting_structure": "a measured one from the Crystallography Open Database"}, "values": {"host_band_gap_eV": 4.26, "stable_charges": [1, 0], "further_charges_may_be_stable": true, "transition_levels": [{"charges": "+1/0", "above_valence_band_eV": 3.41, "below_conduction_band_eV": 0.85}], "formation_energy_with_fermi_level_at_valence_band_top_eV": {"+1": -0.14, "0": 3.27}, "formation_energy_with_fermi_level_in_mid_gap_eV": 1.99, "growth_for_these_energies": {"chemical_potentials_from_elements_at_0_K_eV": {"Cl": -2.12, "O": -2.56}, "in_equilibrium_with": ["the phases into which the crystal would decompose, in its place", "elemental C", "solid CH₄ from the Materials Project", "solid H₂O from the Materials Project", "solid Li₂CO₃ from the Materials Project", "solid LiCl·2H₂O (structure by analogy)"]}, "unpaired_electrons": {"+1": 0, "0": 1}}, "ground_state": {"method": "r²SCAN+rVV10", "program": "our DFT code", "energy_above_hull_meV_per_atom": 133, "magnetic_order": "none"}, "notes_on_the_results": {"notes": ["Aligned by the mean electrostatic potential, HSE06's valence-band top lies 0.41 eV below r²SCAN+rVV10's, and its conduction-band bottom 0.40 eV above r²SCAN+rVV10's, whose gap is 3.45 eV with the supercell's settings. Unless it is said below, a deep level stays put while those edges move, so its depth changes by that edge's shift.", "The formation energies and levels are from single points in our DFT code with r²SCAN+rVV10, at the same k-point, on the structures that VASP relaxed: the perfect cell's and the defect's at charges of +1, 0 and −1. The elements' energies are our DFT code's too, as the chemical potentials are. The structures, the spins, the orbitals that decide which states count and the relaxation that follows a capture are VASP's. So are r²SCAN's own gap and band edges above.", "At a charge of 0 the electron has a wide orbital made of the band's own states, so that electron's energy is counted from the conduction-band bottom, and moves with it from r²SCAN to HSE06.", "At a charge of +1, it has 2 H at 1.90 Å, where O had 2 H at 0.98 Å, and lies 0.4 Å off the site, and 2 H atoms have moved 1.0 to 1.2 Å away from the defect's site. At a charge of 0, with one unpaired electron and 63% of the atoms' spin on seven C, it has 2 H at 1.94 Å and 2 Li at 2.34 Å, where O had 2 H at 0.98 Å and 2 Li at 1.99 Å, and lies 0.4 Å off the site, and 2 H atoms have moved 1.0 to 1.3 Å away from the defect's site.", "By these energies the crystal can't form from H₂ and O₂ at 1000 K and 1 bar (−0.71 eV for H and −1.10 eV for O), so, of the growths that its competing phases allow, the one that needs the least of those gases is taken, whether or not it is the best. These energies put the crystal 133 meV per atom above its competing phases of other formulas, so it is taken as level with them, which narrows the chemical potentials' range or fixes them.", "The following capture's numbers are only for information, and aren't settled, since a carrier has a wide orbital, which so small a cell confines. At a charge of 0 the defect can capture a hole from the valence-band top, which frees 3.41 eV. The atoms then move, by 2.2 amu^½ Å in mass-weighted distance, and give 0.32 eV to phonons, so the emission peaks at 3.09 eV. Of that relaxation, 0.13 eV is the correction for the cell's size, mostly for the ions' polarisation beyond it. The motion and its forces are only those within the cell. By the forces that set off that motion, the phonons' mean energy is 156 meV, and so the Huang–Rhys factor is 2.1. That makes the band 0.53 eV wide at half its height in the cold, and 0.53 eV at 300 K. The two states' parabolas cross 7.4 eV up, which is the classical barrier to capture without light. Any error in HSE06's gap passes into these energies.", "At a charge of −1 the extra electrons spread widely from each of the search's usual starting structures that settled in PBEsol, whose conduction band lies too low. So four distorted starting structures were relaxed again at a k-point where that band lies 0.11 eV higher. None gave a settled structure with those electrons localised in the gap. A DX centre isn't ruled out.", "With the Fermi level at the valence-band top, the formation energy is 7.81 eV at a charge of −1. By these runs that charge is never stable, and in a larger cell the defect may not keep it.", "With the Fermi level less than 0.14 eV above the valence-band top its energy is below zero, so it would form until it had pushed the Fermi level back. No growth is in equilibrium with so unstable a crystal. Its own atoms' chemical potentials are on average 0.13 eV higher than those that are used, and one element's may be many times that, which would shift the formation energies, but not the levels. The supercell's shape and volume were held, and the strain around this Cl reaches its images, so the formation energies may be too high or too low.", "Only the nearest neighbours are listed, so longer bonds may be left out. HSE06 often makes so wide a gap too narrow, by a few tenths of an eV or, in the widest, by over 2 eV, so levels may lie further from one edge or both than is given, and one just inside the true gap may be missed. The edges' error also passes into the formation energies of charged states, and of those with a shallow or localised carrier."]}, "run_times": {"this_property": ["Our DFT code, r²SCAN single point, 2 runs (76 atoms): 10 s (16 k-points) and 19 s (60 k-points) on 16 vCPUs (AMD EPYC).", "Our DFT code, r²SCAN single point with band energies, 3 runs (76 atoms): from 11 s (16 k-points, bands at 5 k-points) to 23 s (16 k-points, bands at 55 k-points) on 16 vCPUs (AMD EPYC), summing to 52 s.", "Our DFT code, HSE06 single point (76 atoms, 12 k-points): 2.0 min on 32 vCPUs (AMD EPYC).", "Our DFT code, r²SCAN DFPT Γ-point phonons, permittivity and Born charges with their ground state (76 atoms, 16 k-points, further k-points of its own for the field's response): 4.2 min on 16 vCPUs (AMD EPYC).", "pydefect, finite-size charge corrections, 14 runs: 3 to 11 s each on 4 vCPUs, summing to 65 s.", "Our DFT code, r²SCAN+rVV10 single point, 4 runs (152 atoms, 1 k-point): from 80 s (charged cell) to 5.6 min (spin-polarised) on 4 vCPUs (Intel Xeon), summing to 10 min.", "Our DFT code, r²SCAN+rVV10 single point with band energies (76 atoms, 36 k-points, bands at 4 k-points): 1.7 min on 4 vCPUs (Intel Xeon).", "Its runs, timed or not, include those on the perfect crystal, and any on an element, but not those behind its hull of competing phases."]}}